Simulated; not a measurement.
{"formula": "LiCr5Se8", "space_group": "Cm", "property": "magnetocrystalline anisotropy and orbital moments", "method": {"name": "r²SCAN with spin–orbit coupling, in the projected form, by second variation, without the spins' canting", "program": "dft", "known_error": "On insulators with first-row d³ or high-spin d⁵ ions in our tests, it missed the measured anisotropy by up to 0.35 meV per magnetic atom. On eight of those in the DFT code, second variation missed by up to 0.13 meV, which was half of that crystal's measured value, and gave the wrong sign for one with a tiny anisotropy. r²SCAN has no unique form for spins that can tilt. On 60 random magnets with small cells, in the DFT code but with older PAW data and coarser k-meshes, the spin–orbit part in its multicollinear form, which we trust less, differed from the projected form's by a median of 21%, and had the other sign for 6."}, "notes": ["These values belong to the calculated collinear order, which may well not be the real one, and another order would have others.", "The anisotropy is for 0 K, and includes the dipolar energy. We haven't tested the orbital moments against measurements.", "An element's sites are numbered as they come in the structure.", "The remaining notes are on the crystal's structure and ground state.", "r²SCAN can choose the wrong magnetic order, or give one to a crystal that really has none."], "caution": "Some of these results are doubtful; see the notes after them.", "values": {"anisotropy_constant_MJ_per_m3": 0.036, "anisotropy_energy_meV_per_magnetic_atom": 0.014, "easy_axis": "[1 0 0.77]", "hard_axis": "[−0.06 0 1]", "direction_is_clear_of_the_known_error": false, "spin_magnetisation_T": 0.56, "orbital_moments_μB": {"spins along [1 0 0.77]": {"Cr1": 0.004, "Cr2": 0.002, "Cr4": 0.004, "Cr5": 0.004, "Se1": 0.003, "Se2": 0.01, "Se3": 0.009, "Se4": 0.006, "Se5": 0.007, "Se6": 0.004, "Se7": 0.007, "Se8": 0.008}, "spins along b": {"Cr1": 0.004, "Cr2": 0.005, "Cr4": 0.001, "Cr5": 0.0, "Se1": 0.004, "Se2": 0.01, "Se3": 0.009, "Se4": 0.006, "Se5": 0.006, "Se6": 0.005, "Se7": 0.006, "Se8": 0.006}}}, "structure": {"cell": {"a": 19.112, "b": 3.648, "c": 9.212, "beta": 105.38}, "sites": [["Li", "2a", 0, 0, 0], ["Cr", "2a", 0.0394, 0, 0.3369], ["Cr", "2a", 0.0847, 0, 0.6882], ["Cr", "2a", 0.3781, 0, 0.3548], ["Cr", "2a", 0.6764, 0, 0.0186], ["Cr", "2a", 0.7226, 0, 0.3786], ["Se", "2a", 0.1408, 0, 0.197], ["Se", "2a", 0.2081, 0, 0.864], ["Se", "2a", 0.2954, 0, 0.5262], ["Se", "2a", 0.465, 0, 0.1817], ["Se", "2a", 0.5508, 0, 0.843], ["Se", "2a", 0.6194, 0, 0.5142], ["Se", "2a", 0.8025, 0, 0.2032], ["Se", "2a", 0.9559, 0, 0.5034]], "relaxed_in": "r²SCAN", "starting_structure": "a calculated one from the Alexandria database"}, "ground_state": {"method": "r²SCAN", "program": "dft", "energy_above_hull_meV_per_atom": 25, "magnetic_order": "ferromagnetic", "kind_of_order_is_decided_in_this_method": false}, "notes_on_the_results": {"notes": ["Spin–orbit coupling is added to the collinear state by second variation. In r²SCAN the spin moments within atomic spheres are Cr1 2.93, Cr2 2.93, Cr3 2.90, Cr4 2.93, Cr5 2.94, Se1 −0.06, Se2 −0.17, Se3 −0.15, Se4 −0.10, Se5 −0.11, Se6 −0.10, Se7 −0.12, Se8 −0.11 μB. Without spin–orbit coupling, and on a rough k-mesh, the gap is about 0.7 eV.", "The easiest direction comes out as [1 0 0.77]. Spins along b cost 0.0141 meV per magnetic atom more, and along [−0.06 0 1], the hardest, 0.0152. The barrier between the first two is K = 0.0365 MJ/m³, to within about 0.0003 from the k-points and their smearing. K is less than semilocal functionals usually miss by in an insulator, so which direction is easier isn't settled.", "In meV per magnetic atom, the energy along b less that along [1 0 0.77] is made of +0.0288 from spin–orbit coupling in second variation and −0.0147 from the dipolar fields between the atoms (without a sample's shape). Half the change in each element's spin–orbit energy is Li +0.0000, Cr +0.0099, Se +0.0191. That splits what two elements cause together equally between them, and would add up to the first part if second order were exact.", "Orbital moments are means over a site's atoms, projected on orthogonalised (Löwdin) atomic orbitals, in second variation, and positive where parallel to the atom's spin.", "The anisotropy field 2|K|/M would be 0.162 T and the hardness 0.38, but no field, magnetic hardness or energy product is given as a value, since K's sign isn't settled.", "The dipolar part is summed over the spin density of the run without spin–orbit coupling. It leaves out each atom's field on itself, taking an atom to be all the points that lie nearest to it. With touching spheres as the atoms, it would be −0.0143 meV per magnetic atom, in place of −0.0147.", "In its projected form, r²SCAN sees the spin density only along the direction that is being tested, so a tilt of the spins away from that direction has no exchange field. Symmetry lets the spins cant when they lie along some of these directions. The projected form leaves out the energy of that canting, which can exceed the whole anisotropy, and reverse its sign. Second variation in the multicollinear form, which includes canting but can also give an ion a false anisotropy, above all one of spin ½, would make the whole energy along b less that along [1 0 0.77] +0.0150 meV per magnetic atom, in place of +0.0141.", "The finest k-mesh has 480 points, with a smearing of 0.05 eV. The directions are compared by their free energies at that smearing. The PAW data and the cutoff, of 528 eV, are the defaults of the DFT code.", "The remaining notes are on the crystal's structure and ground state.", "The magnetic order is undecided, since the lowest states are too close to rank with confidence.", "The gap depends on the order: in r²SCAN and on the same k-points, another state, with opposed spins and no net moment, has a gap that is 0.28 eV wider.", "Without a U, the gap in r²SCAN of a compound with moments on an open d shell can be several times too narrow."]}, "run_times": {"this_property": ["r²SCAN single point (14 atoms, 60 k-points, spin-polarised): 57 s on 8 vCPUs (Intel Xeon).", "NumPy and SciPy, dipolar sum over the spin density: 14 s on 8 vCPUs (Intel Xeon).", "r²SCAN single point with force-theorem magnetic anisotropy, continued from the converged state, 3 runs (14 atoms, 60 k-points, spin-polarised): from 78 s to 6.1 min (480-point k-mesh for the non-self-consistent bands) on 8 vCPUs (Intel Xeon), summing to 12 min.", "Together these used 1.8 vCPU-hours."]}}